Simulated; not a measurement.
{"series": "Cu(cyclo[CCH2CH2CHCHCH2CH2CH])*, on the clean faces of conductors", "what_changes": "the face", "about": "These values are gathered from the members' own records, and the series may have further members that aren't given here. A pair of members is compared in the methods that have both. The methods disagree on it if two put it in opposite orders, each by more than any stated margin, and it's otherwise too close to tell if one is within that margin. Signs are counted likewise. A percentage is null where the mean size is within the margin. Agreement between methods doesn't show that they're right.", "quantities": [{"quantity": "the energy of Cu(solid) + 8 CH4(g) → Cu(cyclo[CCH2CH2CHCHCH2CH2CH])* + 10.5 H2(g), in eV", "methods_and_checks": ["Plane-wave PAW DFT. rev-vdW-DF2 made the structures and vibrations, from starts that learned potentials proposed, and r²SCAN+rVV10, optB88-vdW and RPBE are single points on those structures. optB88-vdW is close kin to rev-vdW-DF2, so their agreement shows little, and RPBE has no dispersion, so it binds large fragments too weakly. A star marks what is adsorbed. Each fragment is alone in its cell on a clean face, where a film that grows is crowded and rough. Energies are electronic, with no zero-point energy unless they say so. Against 9 binding energies of H, O and small molecules on Ru, Rh and Ir, derived from measurements, the mean absolute error was 0.33 eV (29% of the mean size) in rev-vdW-DF2, 0.49 (43%) in r²SCAN+rVV10, 0.33 (29%) in optB88-vdW and 0.29 (25%) in RPBE. In rev-vdW-DF2, all of them were too strong. RPBE's error is mostly that of NH₃ and two alkanes, which it binds too weakly or not at all. In rev-vdW-DF2, 7 differences between them of over 0.2 eV (0.61 on average) were 25% off, and 100% had the right sign. So rev-vdW-DF2 missed our pass mark (0.2 eV and 25%, with differences under 50% off and 85% right in sign). Trends between faces are barely tested. No measured case had a halogen, a precursor or a large ligand, or was on Mo or a compound. In all 26 whole reactions that were checked against tabulated enthalpies (of metal halides, carbonyls and RuO₄), all four methods put the way from the gaseous precursor to the film too far uphill, by a mean 1.6 to 1.9 eV a molecule (47% to 57% of the mean size). Their spread doesn't show this error, and how it's shared among the steps is unknown."], "members": [{"member": "θ-CuAl₂(001)", "note": "It moves an atom of the slab by 0.76 Å, so it doesn't simply lie on the face as that was cut.", "rev-vdW-DF2": 7.57, "r²SCAN+rVV10": 8.56, "optB88-vdW": 7.45, "RPBE": 9.84}, {"member": "θ-CuAl₂(101)", "rev-vdW-DF2": 7.79, "r²SCAN+rVV10": 8.65, "optB88-vdW": 7.69, "RPBE": 9.91}], "agreement": {"margin": 0.05, "all methods but RPBE": {"on_each_member's_sign": {"agree": 2, "disagree": 0}, "on_each_pair's_order": {"agree": 1, "disagree": 0}}, "all methods": {"on_each_member's_sign": {"agree": 2, "disagree": 0}, "on_each_pair's_order": {"agree": 1, "disagree": 0}}, "r²SCAN+rVV10 against rev-vdW-DF2": {"on_each_member's_sign": {"agree": 2, "disagree": 0}, "on_each_pair's_order": {"agree": 1, "disagree": 0}, "mean_difference": 0.925, "mean_absolute_difference_as_percent_of_the_mean_size": 12.0, "mean_absolute_difference_in_changes_between_members_as_percent_of_their_mean_size": 59.1}, "optB88-vdW against rev-vdW-DF2": {"on_each_member's_sign": {"agree": 2, "disagree": 0}, "on_each_pair's_order": {"agree": 1, "disagree": 0}, "mean_difference": -0.11, "mean_absolute_difference_as_percent_of_the_mean_size": 1.4, "mean_absolute_difference_in_changes_between_members_as_percent_of_their_mean_size": 9.1}, "RPBE against rev-vdW-DF2": {"on_each_member's_sign": {"agree": 2, "disagree": 0}, "on_each_pair's_order": {"agree": 1, "disagree": 0}, "mean_difference": 2.19, "mean_absolute_difference_as_percent_of_the_mean_size": 28.6, "mean_absolute_difference_in_changes_between_members_as_percent_of_their_mean_size": 68.2}}}]}